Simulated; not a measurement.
{"formula": "CuScOTe", "space_group": "P4/nmm", "property": "lattice thermal conductivity", "of": {"temperature_K": 300}, "method": {"name": "the phonons' Boltzmann equation with three-phonon, four-phonon and isotope scattering, and wave-like tunnelling between branches, on forces from r²SCAN", "program": "The DFT code, phono3py 4.13 and FourPhonon 1.3, with our own scripts for the force constants", "known_error": "In our test of r²SCAN near 300 K on 7 crystals with such strongly damped phonons, it was typically a factor of 1.4 from the measured value, and mostly too low."}, "notes": ["The crystal is taken as perfectly ordered, and any mixing of its elements on one kind of site, as in a solid solution, would usually lower the conductivity, and greatly if their masses differ widely.", "The conductivity is a mean over directions, for the perfect lattice as it is at 0 K, whether or not that survives to this temperature.", "The force constants were fitted to the forces in 90 randomly displaced supercells, with Born charges found by perturbation theory with r²SCAN.", "The strongest bonds set the cubic forces' share, which says little of a loosely held atom.", "The carriers' medians are weighted by the heat that each mode carries, and that of the free path needn't be the product of the other two. These medians follow whichever modes still carry the heat, so more scattering can raise them.", "The carriers' speed along a direction is only its part that way, and the figures that name no direction are of the mean.", "Branches are counted from the lowest at each wavevector.", "The phonons' mesh has 1,125 wavevectors, and a listed mode's share of the heat is that of all its equivalent wavevectors together. The modes nearest Γ also stand for the longer waves that the mesh misses, so their shares, and those of the lowest frequencies, depend on the mesh.", "Tunnelling between branches is in the conductivity, and is left out of the shares of the heat and of the medians.", "Wavevectors q are in the reciprocal axes of the conventional cell.", "The values leave out spin–orbit coupling.", "The remaining notes are on the crystal's structure and ground state.", "r²SCAN puts Cu's and Ag's filled d levels too high, so such a compound's gap is typically 0.6 to 1.1 eV too narrow, and can close."], "caution": "Some of these results are doubtful; see the notes after them.", "values": {"conductivity_W_per_m_K": 2.0, "conductivity_by_axis_W_per_m_K": {"a": 2.6, "b": 2.6, "c": 0.77}, "isotopically_pure_conductivity_W_per_m_K": 2.0, "conductivity_in_100_nm_grains_W_per_m_K": 1.9, "conductivity_by_axis_within_one_100_nm_grain_W_per_m_K": {"a": 2.5, "b": 2.5, "c": 0.63}, "frequency_below_which_heat_is_carried_in_100_nm_grains_cm-1": {"50%": 236, "90%": 449}, "percent_of_heat_by_the_lowest_three_branches_in_100_nm_grains": 23, "lattice_thermal_diffusivity_mm2_per_s": 0.92, "isochoric_heat_capacity_MJ_per_m3_K": 2.2, "heat_carriers": {"median_free_path_nm": 2.5, "median_speed_km_per_s": 2.6, "median_lifetime_ps": 0.85, "percent_of_heat_capacity_that_carries_half_the_heat": 7.5}, "heat_carriers_along_the_best_direction": {"median_speed_km_per_s": 2.2, "median_lifetime_ps": 0.81, "percent_of_heat_capacity_that_carries_half_the_heat": 5.7}, "heat_carriers_along_the_worst_direction": {"median_speed_km_per_s": 2.1, "median_lifetime_ps": 6.1, "percent_of_heat_capacity_that_carries_half_the_heat": 0.13}, "frequency_below_which_heat_is_carried_cm-1": {"50%": 199, "90%": 446}, "percent_of_heat_by_frequency_cm-1": {"0 to 50": 24, "50 to 100": 9, "100 to 150": 11, "150 to 200": 5, "200 to 250": 3, "250 to 300": 7, "300 to 350": 6, "350 to 400": 15, "400 to 450": 10, "450 to 500": 5, "over 500": 4}, "percent_of_heat_by_branch": {"1": 7, "2": 10, "3": 10, "4": 2, "5": 2, "6": 1, "7 to 24": 68}, "modes_that_carry_the_most_heat": [{"branch": 3, "at": "q = (0, 0, 1/5)", "equivalent_wavevectors": 2, "frequency_cm-1": 33, "speed_km_per_s": 4.5, "lifetime_ps": 21, "percent_of_heat": 2.8}, {"branch": 3, "at": "q = (1/15, 0, 0)", "equivalent_wavevectors": 4, "frequency_cm-1": 30, "speed_km_per_s": 4.4, "lifetime_ps": 12, "percent_of_heat": 2.4}, {"branch": 2, "at": "q = (1/15, 0, 1/5)", "equivalent_wavevectors": 8, "frequency_cm-1": 25, "speed_km_per_s": 2.5, "lifetime_ps": 16, "percent_of_heat": 2.1}, {"branch": 3, "at": "q = (1/15, 0, 1/5)", "equivalent_wavevectors": 8, "frequency_cm-1": 38, "speed_km_per_s": 3.5, "lifetime_ps": 6.2, "percent_of_heat": 1.5}, {"branch": 2, "at": "q = (1/15, 1/15, 0)", "equivalent_wavevectors": 4, "frequency_cm-1": 25, "speed_km_per_s": 2.6, "lifetime_ps": 16, "percent_of_heat": 1.0}, {"branch": 1, "at": "q = (1/15, 0, 0)", "equivalent_wavevectors": 4, "frequency_cm-1": 11, "speed_km_per_s": 1.9, "lifetime_ps": 23, "percent_of_heat": 0.8}, {"branch": 2, "at": "q = (1/15, 1/15, 1/5)", "equivalent_wavevectors": 8, "frequency_cm-1": 27, "speed_km_per_s": 2.3, "lifetime_ps": 8.4, "percent_of_heat": 0.8}, {"branch": 2, "at": "q = (2/15, 1/15, 1/5)", "equivalent_wavevectors": 16, "frequency_cm-1": 35, "speed_km_per_s": 2.1, "lifetime_ps": 5.5, "percent_of_heat": 0.7}], "heat_capacity_weighted_anharmonic_linewidth_percent_of_frequency": 7.5, "cubic_forces_at_classical_thermal_displacements_percent_of_harmonic": 19, "four_phonon_percent_of_heat_carrying_phonons_scattering": 13, "tunnelling_percent_of_conductivity": 11}, "structure": {"origin_choice": 2, "cell": {"a": 3.794, "c": 9.343}, "sites": [["Cu", "2a", 0.75, 0.25, 0], ["Sc", "2c", 0.25, 0.25, 0.3984], ["O", "2b", 0.75, 0.25, 0.5], ["Te", "2c", 0.25, 0.25, 0.802]], "relaxed_in": "r²SCAN", "starting_structure": "a calculated one from the Open Quantum Materials Database"}, "ground_state": {"method": "r²SCAN", "program": "dft", "energy_above_hull_meV_per_atom": 100, "magnetic_order": "none"}, "notes_on_the_results": {"notes": ["The conductivity would be 16% higher without four-phonon scattering, and 2% lower in the relaxation-time approximation.", "Our own correction for the longest sound waves, which phono3py's mesh samples poorly, gives 5% of the conductivity.", "The grains' walls are taken to scatter every phonon. The conductivity in grains includes 0.23 W/(m K) of tunnelling, which was calculated again with the walls' scattering added to the modes' widths. The values by axis within one grain include tunnelling.", "Tunnelling isn't calculated again for the mean values without four-phonon scattering and with one isotope of each element, but is held at 0.23 W/(m K).", "By the fitted force constants, the lowest optical mode at Γ is 52 cm⁻¹, moving the atoms mostly perpendicular to c, with 56% of its kinetic energy on Sc, 19% on Cu and 17% on O; and the lowest mode of the waves that double the cell, at Z, is 27 cm⁻¹, moving the atoms mostly perpendicular to c, with 59% of its kinetic energy on Te and 41% on Cu. Under 40 cm⁻¹ the fit can be off by tens of cm⁻¹, and can hide a weak instability. A mode can be low because its atoms are heavy, so these shares needn't show which atom is held most loosely.", "At 300 K its phonons are strongly damped. Heat then also shifts their frequencies, which is left out, and can change the value by a third or more.", "A separate calculation of its harmonic spectrum, by frozen waves, found no imaginary mode at its own wavevectors."]}, "run_times": {"this_property": ["Drawing of randomly displaced supercells: 1 s on 4 vCPUs (AMD EPYC).", "r²SCAN single point, 80 runs: from 13 s (24 atoms, 12 k-points) to 51 s (40 atoms, 2×2×2 k-mesh) on 4 vCPUs (Intel Xeon), summing to 35 min.", "r²SCAN single point, 14 runs: from 7 s (40 atoms, 12 k-points) to 64 s (40 atoms, 3×3×3 k-mesh) on 16 vCPUs, summing to 5.0 min.", "r²SCAN DFPT permittivity and Born charges with their ground state (8 atoms, 192 k-points, 720-point k-mesh for the density and further k-points of its own for the field's response): 23 s on 16 vCPUs (AMD EPYC).", "phono3py and FourPhonon, phonon Boltzmann transport with three-phonon scattering and randomly sampled four-phonon processes, after a fit of force constants to given forces (8 atoms, 1,125 three-phonon q-points): 2.0 min on 16 vCPUs (AMD EPYC).", "Together these used 4.3 vCPU-hours."]}}